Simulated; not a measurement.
{"formula": "BaFeSi4O10", "space_group": "P4/ncc", "property": "the elastic constants, and the bulk, shear and Young's moduli, in a hybrid", "method": {"name": "small strains in a hybrid, starting from the crystal as relaxed in PBE0", "program": "dft", "run_in": "PBE0", "as_run": ["The DFT code strained the relaxed crystal in PBE0. Its stresses aren't corrected for its coarse k-mesh, since we make no such correction for a magnetic insulator."], "by_quantity": ["bulk modulus: PBE0, Hill's mean"], "in_general": "The crystal is strained slightly along each independent direction, in the hybrid that relaxed it and its own magnetic order. Each cell's atoms are relaxed on a coarse k-mesh, and r²SCAN's change of stress on a fine one corrects for that, except in a magnetic or correlated insulator, or where a strain nearly closes r²SCAN's gap. The moduli are Hill's means at 0 K. The DFT code relaxes the crystal and each strained cell's atoms, and gives the stresses. Our own scripts combine them and fit the constants."}, "notes": ["The DFT code strained the relaxed crystal in PBE0. Its stresses aren't corrected for its coarse k-mesh, since we make no such correction for a magnetic insulator."], "structure": {"origin_choice": 2, "cell": {"a": 7.539, "c": 16.287}, "sites": [["Ba", "4b", 0.75, 0.25, 0], ["Fe", "4c", 0.25, 0.25, 0.0934], ["Si", "16g", 0.0161, 0.0679, 0.3449], ["O", "8f", 0.5304, 0.4696, 0.25], ["O", "16g", 0.0036, 0.219, 0.8623], ["O", "16g", 0.0219, 0.1159, 0.0916]], "relaxed_in": "PBE0", "starting_structure": "a measured one from the Crystallography Open Database"}, "values": {"bulk_modulus_in_GPa": 88, "shear_modulus_in_GPa": 30, "Young's_modulus_in_GPa": 80}, "notes_on_the_results": {"notes": ["Elastic constants in GPa (atoms relaxed under strains of about 1%, x along a and y in the plane of a and b): C₁₁ = 175, C₁₂ = 87.4, C₁₃ = 56.4, C₃₃ = 95.4, C₄₄ = 17.8, C₆₆ = 46.6.", "A polycrystal, by Hill's mean: bulk modulus 88.0 GPa, shear modulus 29.8 GPa, Young's modulus 80.3 GPa, Poisson's ratio 0.35."]}, "run_times": {"this_calculation": ["PBE0 relaxation in a fixed cell for the elastic constants, 5 runs (64 atoms, 4 k-points, spin-polarised): from 35 s (2 steps) to 2.4 min (6 steps) on 32 vCPUs, summing to 7.8 min."]}}